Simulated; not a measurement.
{"formula": "LiMgN", "space_group": "Pnma", "property": "effective masses", "method": {"name": "r²SCAN without spin–orbit coupling or phonons, as the bare bands' conductivity masses, averaged over each edge's carriers at 300 K", "program": "The DFT code and BoltzTraP2 26.3.1", "known_error": "In our tests against HSE06 with spin–orbit coupling, r²SCAN's mean masses were 8% off for the electrons of 12 semiconductors and 13% off for the holes of nine, which were mostly too light."}, "notes": ["A carrier's mass is the harmonic mean over directions.", "The distance to the next band is the least at one k-point, among the states within 0.1 eV of the edge.", "The remaining notes are on the crystal's structure and ground state.", "The gap in r²SCAN is typically 20 to 30% too narrow, by our tests."], "structure": {"cell": {"a": 7.13, "b": 3.482, "c": 4.983}, "sites": [["Li", "4c", 0.0968, 0.25, 0.0271], ["Mg", "4c", 0.1437, 0.25, 0.5198], ["N", "4c", 0.3796, 0.25, 0.7691]], "relaxed_in": "r²SCAN", "starting_structure": "a calculated one from the Materials Project"}, "values": {"electron_mass_mₑ": 0.39, "electron_masses_by_direction_mₑ": {"along a": 0.35, "along b": 0.38, "along c": 0.45}, "electron_density_of_states_mass_mₑ": 0.56, "effective_density_of_conduction_states_at_300_K_per_cm3": 1.1e+19, "conduction_bottom_at": "Γ", "distance_to_the_next_conduction_band_eV": 0.0, "hole_mass_mₑ": 1.5, "hole_masses_by_direction_mₑ": {"along b": 0.84, "along c": 1.8, "along a": 4.9}, "hole_density_of_states_mass_mₑ": 3.0, "effective_density_of_valence_states_at_300_K_per_cm3": 1.3e+20, "valence_top_at": "Γ", "distance_to_the_next_valence_band_eV": 0.0}, "ground_state": {"method": "r²SCAN", "program": "dft", "energy_above_hull_meV_per_atom": 0, "magnetic_order": "none"}, "run_times": {"this_property": ["r²SCAN single point with band energies, 2 runs (12 atoms, 80 k-points): 5 s (bands at 84 k-points) and 7 s (bands at 38 k-points) on 4 vCPUs (AMD EPYC).", "r²SCAN single point with band energies, 4 runs (12 atoms, 80 k-points): from 5 s (bands at 285 k-points) to 6 s (bands at 320 k-points) on 16 vCPUs (AMD EPYC), summing to 23 s.", "BoltzTraP2, band interpolation and Boltzmann transport (12 atoms, 6 bands, 625 irreducible k-points): 37 s on 4 vCPUs (Intel Xeon).", "Together these used 9.4 vCPU-minutes."]}}